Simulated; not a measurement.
{"formula": "PuIr4B4", "space_group": "P4_2/n", "property": "Bader charges", "method": {"name": "r²SCAN, with Bader's analysis of the density", "program": "our DFT code", "known_error": "In our tests on over 100 crystals, our DFT code's and VASP's mean charges of an element differed by 0.01 e in the median, and by about 0.3 e at most, in perchlorates, where our DFT code's match a calculation with all the electrons."}, "notes": ["A Bader charge is not an oxidation state: in a salt it's usually smaller, and in an alloy it also counts how the atoms share the space.", "Our own script averages the atoms' charges, and gives any maximum of the density on a bond between two like atoms of a non-metal or metalloid to those atoms.", "Electrons between the atoms, as in an electride, count as an atom's unless the density has a maximum there.", "The values leave out spin–orbit coupling.", "The remaining notes are on the crystal's structure and ground state.", "A partly filled 5f shell has several states in r²SCAN, and a calculation can end in one that is up to 0.1 eV per atom above the lowest, with another gap and another ranking of the magnetic orders. In our tests, r²SCAN's volumes for metals with moments on plutonium ran from 6% too small to 10% too large.", "The ground state's moments on plutonium are the spins alone, without the orbital moments that spin–orbit coupling brings. The real moments on plutonium, and their order, may be quite different, and in many such metals they vanish.", "DFT can miss strong correlation in the 5f bands of plutonium, so the real states at the Fermi level may be quite different.", "r²SCAN can give a metal moments that are too large, or that the real one lacks, and can choose the wrong order."], "caution": "The crystal's structure or ground state is in some doubt; see the notes after the results.", "structure": {"origin_choice": 2, "cell": {"a": 7.656, "c": 3.947}, "sites": [["Pu", "2a", 0.25, 0.25, 0.25], ["Ir", "8g", 0.0904, 0.6404, 0.1416], ["B", "8g", 0.0267, 0.9067, 0.1415]], "relaxed_in": "r²SCAN", "starting_structure": "a calculated one from the Materials Project"}, "values": {"mean_charges_e": {"Pu": 1.62, "Ir": -0.57, "B": 0.17}, "mean_basin_volumes_Å3": {"Pu": 19.3, "Ir": 17.1, "B": 7.0}}, "ground_state": {"method": "r²SCAN", "program": "our DFT code", "energy_above_hull_meV_per_atom": 0, "magnetic_order": "antiferromagnetic"}, "notes_on_the_results": {"notes": ["The remaining notes are on the crystal's structure and ground state.", "In its magnetic order, a distortion strains the crystal by up to 0.6% and shifts atoms by up to 0.06 Å, which is averaged out in the structure that is given.", "Spin–orbit coupling takes the ground state's density of states at the Fermi level from 0.28 to 0.37 per eV per atom."]}, "run_times": {"this_property": ["Our DFT code, r²SCAN single point with Bader charges (36 atoms, 210 k-points, spin-polarised): 3.2 min on 16 vCPUs (AMD EPYC)."]}}